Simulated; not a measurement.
{"formula": "CdAl2GeO6", "space_group": "C2/c", "property": "relaxed structure and formation energy", "method": {"name": "r²SCAN", "program": "dft", "known_error": "On oxides and halides in our tests, it missed measured formation enthalpies by 0.07 eV per atom and volumes by 1% on average. Its competing phases and elements may have used any of our builds. Put on one zero, their energies agreed within 0.13 meV per atom in nine of ten, but about one magnetic run in fifty ended in another state."}, "notes": ["A learned potential took the relaxation's first steps, and DFT finished it. No distortion of lower symmetry was looked for, except any that an order of spins or orbitals brings, so the crystal may be unstable against one.", "The hull is built from a list of measured and predicted phases of these elements, in the same method. Most of those were relaxed by a learned potential and then loosely by DFT, which in a few left the potential's cell as it was.", "A label such as O1 counts that element's sites, in the structure's order.", "The formation energy is relative to hcp Cd, fcc Al, diamond Ge and O₂ molecules.", "Our list of phases has no other structure of this formula, so none was compared.", "The gap in r²SCAN is typically 20 to 30% too narrow, by our tests."], "values": {"formation_energy_eV_per_atom": -2.419, "energy_above_hull_meV_per_atom": 82, "cohesive_energy_eV_per_atom": 5.34, "band_gap_eV": 2.95, "gap_is_direct": true, "least_direct_gap_eV": 2.95, "density_g_per_cm3": 4.62, "volume_Å3_per_atom": 12.04, "magnetic_order": "none", "dimensions_of_bonding": 3, "is_polar": false, "nearest_neighbours_Å": {"Ge–O": 1.74, "Al–O": 1.77, "Cd–O": 2.29}, "neighbours": {"Cd": "6 O (2 at 2.29, 2 at 2.39 and 2 at 2.43 Å)", "Al": "5 O at 1.77 to 1.98 Å [AlO₅ trigonal bipyramid]", "Ge": "4 O (2 at 1.74 and 2 at 1.78 Å) [GeO₄ tetrahedron, angles 99 to 129°]", "O1": "1 Ge at 1.74 Å, 1 Al at 1.82 Å (Ge–O–Al 135°) and 1 Cd at 2.39 Å", "O2": "3 Al (1 at 1.77, 1 at 1.78 and 1 at 1.98 Å)", "O3": "1 Ge at 1.78 Å, 1 Al at 1.88 Å (Ge–O–Al 129°) and 2 Cd at 2.29 and 2.43 Å"}, "shortest_distances_of_other_pairs_Å": {"Al–Al": 2.78, "Cd–Ge": 3.03, "Al–Ge": 3.29, "Cd–Al": 3.53, "Cd–Cd": 3.67}, "lowest_mixture_of_other_formulas": [{"formula": "Cd3Al2Ge3O12", "space_group": "Ia-3d", "share_of_atoms": 0.667, "formation_energy_eV_per_atom": -2.097, "structure_is_from": "the Materials Project"}, {"formula": "Al2O3", "space_group": "R-3c", "share_of_atoms": 0.333, "formation_energy_eV_per_atom": -3.308, "structure_is_from": "the Materials Project"}], "energy_above_that_mixture_meV_per_atom": 82}, "structure": {"cell": {"a": 8.736, "b": 10.556, "c": 5.787, "beta": 115.53}, "sites": [["Cd", "4e", 0, 0.1068, 0.25], ["Al", "8f", 0.1299, 0.4245, 0.1701], ["Ge", "4e", 0, 0.8076, 0.25], ["O", "8f", 0.1007, 0.2631, 0.0501], ["O", "8f", 0.1184, 0.446, 0.4676], ["O", "8f", 0.1325, 0.0844, 0.6856]], "relaxed_in": "r²SCAN", "before_relaxation": {"source": "a calculated one from the Alexandria database", "space_group": "C2/c", "cell": {"a": 8.845, "b": 10.714, "c": 5.851, "beta": 115.37}, "sites": [["Cd", "4e", 0, 0.1062, 0.25], ["Al", "8f", 0.1294, 0.4247, 0.169], ["Ge", "4e", 0, 0.8066, 0.25], ["O", "8f", 0.0995, 0.2641, 0.0496], ["O", "8f", 0.1183, 0.4476, 0.4656], ["O", "8f", 0.133, 0.0855, 0.6861]]}}, "notes_on_the_results": {"notes": ["Through its 6 O, Cd shares edges with 2 Cd and 3 Ge, and corners with 6 Al. Through its 5 O, Al shares edges with 2 Al, and corners with 3 Cd, 2 Al (Al–O–Al 137°) and 2 Ge. Through its 4 O, Ge shares edges with 3 Cd, and corners with 4 Al.", "No moments survive from a start with parallel spins.", "The band gap is direct, at Γ."]}, "run_times": {"relaxation_and_ground_state": ["The learned potential PET-MAD, first guess at the structure, which DFT may not use (20 atoms): 13 s on 4 vCPUs (Intel Xeon).", "r²SCAN single point (20 atoms, 36 k-points, spin-polarised): 26 s on 4 vCPUs (Intel Xeon).", "r²SCAN single point (20 atoms, 175 k-points): 11 s on 16 vCPUs (Intel Xeon).", "r²SCAN relaxation (20 atoms, 36 k-points, 5 steps): 40 s on 16 vCPUs (Intel Xeon).", "r²SCAN single point with band energies (20 atoms, 36 k-points, bands at 92 k-points): 7 s on 16 vCPUs (Intel Xeon).", "r²SCAN single point with band energies (20 atoms, 36 k-points, bands at 18 k-points): 8 s on 4 vCPUs (AMD EPYC).", "Together these used 19 vCPU-minutes."]}}